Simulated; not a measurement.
{"formula": "TlMgSbS3", "space_group": "P2_1/m", "property": "refractive index and optical absorption", "method": {"name": "r²SCAN+rVV10 by independent particles, moved to HSE06's gap, without excitons, local fields, phonons or spin–orbit coupling", "program": "dft", "known_error": "In our tests on 54 crystals with direct gaps over 1.2 eV, it missed the refractive index measured below the gap by 3% on average, while Abbe numbers were about a quarter too high, and absorption near the edge was often only half the measured."}, "notes": ["If p, d or f levels of Tl and Sb form a band edge, spin–orbit coupling mixes them, which can brighten a weak or forbidden transition, though not one that parity forbids, and can shrink the spread between polarisations.", "The onsets share the error of HSE06's gap. In our tests on 150 semiconductors to which it gave 1 to 4 eV, HSE06 missed the measured gap by 0.3 eV on average, and was up to about 1 eV too narrow in ionic ones.", "The remaining notes are on the crystal's structure and ground state.", "The gap in r²SCAN+rVV10 is typically 20 to 30% too narrow, by our tests."], "caution": "Some of these results are doubtful; see the notes after them.", "structure": {"cell": {"a": 8.595, "b": 3.961, "c": 9.352, "beta": 87.85}, "sites": [["Tl", "2e", 0.086, 0.25, 0.1441], ["Mg", "2e", 0.1313, 0.25, 0.5496], ["Sb", "2e", 0.5614, 0.25, 0.1781], ["S", "2e", 0.2361, 0.25, 0.7885], ["S", "2e", 0.6453, 0.25, 0.9253], ["S", "2e", 0.8408, 0.25, 0.5978]], "relaxed_in": "r²SCAN+rVV10", "starting_structure": "a calculated one from the Alexandria database"}, "values": {"refractive_index_at_long_wavelengths": 2.77, "electronic_permittivity": 7.65, "refractive_index_at_589_nm": 3.16, "refractive_index_at_589_nm_by_polarisation": {"at 17° from c": 2.73, "at 15° from a": 3.32, "along b": 3.38}, "birefringence_at_long_wavelengths": 0.43, "birefringence_at_589_nm": 0.641, "abbe_number": null, "onset_of_direct_absorption_at_1_per_μm_eV": 2.37, "onset_above_band_gap_eV": 0.36, "onset_of_direct_absorption_at_10_per_μm_eV": 2.87, "direct_absorption_at_589_nm_per_μm": 0.092, "efficiency_of_an_ideal_solar_cell_0.5_μm_thick_by_direct_absorption_percent": 13.8}, "ground_state": {"method": "r²SCAN+rVV10", "program": "dft", "energy_above_hull_meV_per_atom": 98, "magnetic_order": "none"}, "notes_on_the_results": {"notes": ["Every transition is moved up by 0.38 eV, which makes the least direct gap 2.07 eV, as in HSE06. The band gap in HSE06 is 2.02 eV, and without phonons nothing is absorbed between the two.", "The transition across r²SCAN+rVV10's least direct gap, at Γ, is forbidden or nearly so: its Kane energy 2|p|²/m is under 0.01 eV. The first transition at that point whose mean Kane energy is 1 eV or more lies 0.39 eV higher.", "Direct absorption that is under 1 per μm, but can still matter in a thick piece, begins at the least direct gap of 2.07 eV.", "Some polarisation reaches 1 per μm at 2.34 eV, and at 2.69 eV all of them do, a spread of 0.35 eV. The first polarisation lies at 24° from a and the last along b, 90° apart.", "Up to 9 eV, the mean ε₂, smoothed by 0.1 eV, has a peak of 14 at 3.8 eV.", "Light of 589 nm lies above the direct gap, so the index there is the real part of a complex one, which we haven't tested and which can change fast with the wavelength. The mean index rises by 0.3975 from 656 to 486 nm, for an Abbe number of 5.4, which doesn't count, since the crystal absorbs at or near those wavelengths.", "Sunlight (AM1.5G) offers 14.2 mA/cm² above the band gap of 2.02 eV, of which a film 500 nm thick on a mirror, with no reflection at its front, absorbs 8.8 by direct transitions. With only the radiative loss of a perfect absorber with that gap, a film's efficiency would be 13.8%.", "Spin–orbit coupling, which is left out, narrows the least direct gap by 0.07 eV, and may move the onsets by as much.", "The remaining notes are on the crystal's structure and ground state.", "The crystal's relaxation moved far from the starting structure."]}, "run_times": {"this_property": ["HSE06 single point with band energies (12 atoms, 36 k-points, bands at 8 k-points): 39 s on 16 vCPUs (Intel Xeon).", "r²SCAN+rVV10 single point with independent-particle optics (12 atoms, 60 k-points, 30-point k-mesh for the optics, 114 bands, k·p interpolation between the k-points): 99 s on 4 vCPUs (Intel Xeon).", "r²SCAN+rVV10 single point with independent-particle optics (12 atoms, 60 k-points, 1 k-point for the optics, 22 empty bands): 75 s on 4 vCPUs (Intel Xeon).", "Together these used 22 vCPU-minutes."]}}